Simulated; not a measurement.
{"formula": "K2SrNiF6", "space_group": "Pmmn", "property": "orbital make-up of the electronic states", "method": {"name": "r²SCAN+U (U = 2.4 eV on Ni), with Löwdin's projections of the states", "program": "our DFT code", "known_error": "In our tests on eleven compounds of Cr to Ni, VASP's U, which acts on other orbitals than our DFT code's, gave the d states 1 to 9 points more of the valence edge, in one made the lowest empty state another band's, and moved the d states' centre up by up to 0.4 eV and the anion's p down by up to 0.6 in the five where those were compared, while another choice of orbitals often changes a share by 10 to 60% of itself."}, "notes": ["Our DFT code projects the states on free atoms' orbitals, made orthogonal by Löwdin's method, and our own script averages over energy, so counts and shares are approximate.", "A shell's centre is the mean energy of the middle 80% of its filled states, over all its element's atoms, and its marks are the means around their 10% and 90% points. Its count includes its share of the bonds, so a formally empty shell has one too.", "What a shell has below the lowest energy that is counted, as in the 2s bands of N, O and F, is left out, so its count can be short.", "Energies are from the valence-band top, and states are counted down to −12 eV, or −17 for K 3p. A shell may have gaps between its marks, so its centre is a mean and needn't be a level. Weight in a distant band can pull a mark far out, and the centre too.", "The U lowers the filled states of the shell that it acts on and raises the empty ones, so these figures depend on its size.", "The shares of the highest filled and the lowest empty state are means over any states that are degenerate with them. Those within 0.3 eV can differ, since a flatter band nearby can outweigh that state.", "The rest of the states lies in shells that aren't named, such as most elements' outer s, or in no orbital, as between the atoms. At the lowest empty state it is so large that the named shells are a poor description. Most metals' empty p shells aren't projected on, so their neighbours' counts and shares take in part of that weight.", "The empty d shell of Sr is projected on for the shares, and not for the counts.", "The d shell of Sr is wide enough to take in part of the neighbours' states, so its weight in the filled states can be too high.", "The remaining notes are on the crystal's structure and ground state.", "In our tests on five chlorides and bromides, the gap in r²SCAN with a U was up to 1.5 eV too narrow. We have tested no fluoride, whose gap may be several eV too narrow.", "r²SCAN+U can choose the wrong magnetic order, or give one to a crystal that really has none."], "caution": "The crystal's structure or ground state is in some doubt; see the notes after the results.", "structure": {"origin_choice": 2, "cell": {"a": 5.926, "b": 8.632, "c": 6.434}, "sites": [["K", "4e", 0.25, 0.0272, 0.1979], ["Sr", "2a", 0.25, 0.25, 0.7102], ["Ni", "2b", 0.25, 0.75, 0.7828], ["F", "4e", 0.25, 0.5177, 0.7844], ["F", "4f", 0.5034, 0.25, 0.429], ["F", "4f", 0.5157, 0.25, 0.9888]], "relaxed_in": "r²SCAN+U (U = 2.4 eV on Ni)", "starting_structure": "a calculated one from the Alexandria database"}, "values": {"filled_shells": {"K 3p": {"electrons_per_atom": 6.0, "centre_eV": -11.4, "lower_mark_eV": -11.5, "upper_mark_eV": -11.3}, "Ni 3d": {"electrons_per_atom": 8.1, "centre_eV": -1.32, "lower_mark_eV": -4.2, "upper_mark_eV": 0.0}, "F 2p": {"electrons_per_atom": 5.8, "centre_eV": -2.46, "lower_mark_eV": -3.7, "upper_mark_eV": -1.3}}, "shares_within_0.3_eV_of_the_valence_band_top_percent": {"Ni 3d": 66, "F 2p": 32, "Sr 4d": 1, "the rest": 1}, "shares_within_0.3_eV_of_the_conduction_band_bottom_percent": {"Ni 3d": 86, "F 2p": 8, "Sr 4d": 1, "the rest": 5}, "shares_of_the_highest_filled_state_percent": {"Ni 3d": 79, "F 2p": 20}, "shares_of_the_lowest_empty_state_percent": {"Sr 4d": 2, "the rest": 97}}, "ground_state": {"method": "r²SCAN+U", "program": "our DFT code", "energy_above_hull_meV_per_atom": 78, "magnetic_order": "antiferromagnetic", "kind_of_order_is_decided_in_this_method": false}, "notes_on_the_results": {"notes": ["The highest energy at which K 3p holds most of the states is −11.28 eV, and the next band begins 6.65 eV above that.", "The remaining notes are on the crystal's structure and ground state.", "The magnetic order is undecided, since the lowest states are too close to rank with confidence."]}, "run_times": {"this_property": ["Our DFT code, r²SCAN+U single point with density of states, 2 runs (40 atoms, 45 k-points, 360-point k-mesh for the density of states, spin-polarised): 4.2 to 5.0 min each on 16 vCPUs (Intel Xeon).", "Of these, the runs added for the analysis of the shells (methods run: r²SCAN+U) used 79 vCPU-minutes.", "Of these, the runs added for the analysis of the band edges (methods run: r²SCAN+U) used 66 vCPU-minutes.", "A calculation may also rest on runs that weren't added for it."]}}